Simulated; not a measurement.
{"material": "Ti₂Ga on AlGaN₂(000-1)", "family": "contacts to nitride semiconductors", "design": {"semiconductor": "AlGaN2", "face": "(000-1)", "contact": "Ti2Ga"}, "name": "Ti₂Ga on AlGaN₂(000-1)", "semiconductor": "AlGaN2", "semiconductor_face": "(000-1)", "contact": "Ti2Ga", "contact_structure": "relaxed from COD 1522382", "contact_space_group": "P6_3/mmc", "spin": "none, so any magnetic order is left out", "terminating_element": null, "segregated_element": null, "method": "Periodic cells of alternating semiconductor and contact, each with two interfaces and its own orientation of the contact, which takes the strain. The learned potential PET-MAD chose each cell's endings and arrangement. Our DFT code then relaxed all but the semiconductor's middle in r²SCAN (PAW, 480 eV). A barrier joins r²SCAN's Fermi level to the bulk's HSE06 band edges through the electrostatic potential in that middle, with spin–orbit coupling in the valence edge. It is the named face's, and the interface energy is the mean of that face's and the opposite one's. The interface energy is against the bulk semiconductor and the strained contact, whose strain energy is the learned potential's, at the chemical potentials given, which are in the middle of any range that is left free, and against the pure element for any added atoms. That with no reservoir has each cell at the potentials that favour it least, of those that the two crystals allow with the difference between the two mixed elements held as given. A relaxation has settled once its forces are under 0.12 eV/Å and the next step promises under 0.03 eV, or once they are under 0.35 eV/Å and two steps have gained under 0.03 eV.", "check_against_measurements": {"summary": "This method failed its comparison with measurements on such contacts. Against published electron barriers of 13 contacts on GaN and AlN, it was 1.16 eV off (root mean square), though studies of n-type and p-type layers differ by more than that among themselves. Within one study, the difference between two contacts was 1.00 eV off, which is worse than the 0.42 eV of predicting none. AlGaN₂, BN, most compounds and interface energies are unchecked. That comparison came before the search was made to favour stoichiometric faces, and a rerun of most of its cases was still worse than predicting none. The calculated gaps of GaN and AlN are 3.15 and 5.61 eV, against a measured 3.43 (Liu et al., MRS Proceedings) and 6.02 (Physical Review B 82, 075208, 2010). So these values are this method's, and aren't known to be a real contact's.", "properties": {}}, "notes": ["across this face the ordered alloy is a stack of pure planes, and each face is tried with only three of its four endings, so which parent compound's layer the contact meets, and a surplus of up to a plane, needn't be a preference", "on this polar face the barrier is rough, as the potential's slope in the semiconductor's middle is followed in a straight line to the face", "every interface is clean and at 0 K; the search lets the outer 3 to 4 Å of each crystal mix, which for a reactive metal can take up most or all of the contact, as that may be only 11 Å thick", "the search is short and can miss the lowest arrangement, and the barriers have no image lowering or band bending", "the k-mesh is shifted to leave out the zone's centre, so states at a band's very edge aren't sampled; a negative barrier means that the Fermi level lies in the band, and its size is rough", "VASP supplied the band edges' small steps from the k-mesh to the true extrema, and the spin–orbit shift", "the two mixed elements' chemical potentials differ as the energies of formation of AlN and GaN do, or as nearly as the contact allows", "in choosing the cells, any more or less N than a stoichiometric face has was priced at whichever end of the semiconductor's range of chemical potentials favours it least", "AlGaN₂ is an ordered crystal, which stands for the alloy with equal parts", "the search could add or remove outer atoms, so the element that meets the contact needn't be the one that usually ends this face"], "caution": "Some of these results are doubtful; see the notes after them.", "electron_barrier_eV": 0.86, "hole_barrier_eV": 3.33, "hse06_band_gap_eV": 4.18, "interface_energy_J_per_m2": -0.94, "interface_energy_with_no_reservoir_J_per_m2": 0.11, "values_are": "means over the cells", "cells_without_a_result": 0, "barrier_standard_error_eV": 0.27, "barrier_standard_error_is": "from the 0.27 eV by which such a contact's cells usually scatter", "chemical_potentials_against_the_elements_eV": {"Al": -2.6, "Ga": -0.65, "N": -0.65, "Ti": -0.37}, "cells": [{"contact_face": "(10-10)", "contact_strains_percent": [4.8, -0.1], "area_angstrom2": 51.4, "formula": "Al22Ga36N54Ti29", "electron_barrier_eV": 0.86, "hole_barrier_eV": 3.33, "interface_energy_J_per_m2": -0.94, "rough_electron_barrier_at_the_opposite_face_eV": 1.3, "k_mesh": [6, 4, 1], "largest_force_eV_per_angstrom": 0.123, "relaxation_settled": true, "thickest_mixed_layer_angstrom": 0.8, "contact_atoms": 41, "contact_atoms_over_3.6_angstrom_from_the_semiconductors": 22, "structure_from_the_learned_potential": {"lattice_angstrom": [[4.718, 2.724, 0.0], [-4.718, 8.172, 0.0], [1.705, -1.86, 34.198]], "species": ["Ti", "Ti", "Ga", "Ga", "Ga", "Ti", "Ga", "Ti", "Ti", "Ti", "Ti", "N", "Ti", "N", "N", "Ti", "N", "N", "N", "Ga", "Ga", "Ga", "N", "Ga", "Ga", "N", "N", "N", "N", "N", "Ga", "Al", "Al", "Al", "Al", "Al", "Al", "N", "N", "N", "N", "N", "N", "Ga", "Ga", "Ga", "Ga", "Ga", "Ga", "N", "N", "N", "N", "N", "N", "Al", "Al", "Al", "Al", "Al", "Al", "N", "N", "N", "N", "N", "N", "Ga", "Ga", "Ga", "Ga", "Ga", "Ga", "N", "N", "N", "N", "N", "N", "Al", "Al", "Al", "Al", "Al", "Al", "N", "N", "N", "N", "N", "N", "Ga", "Ga", "Ga", "Ga", "Ga", "Ga", "N", "N", "N", "N", "N", "N", "Al", "Al", "Al", "Al", "Ti", "Ti", "N", "N", "N", "N", "N", "N", "Ti", "Ti", "Ti", "Ga", "Ti", "Ga", "Ti", "Ti", "Ga", "Ga", "Ti", "Ti", "Ti", "Ti", "Ti", "Ti", "Ga", "Ga", "Ga", "Ga", "Ti", "Ti", "Ti", "Ti", "Ti", "Ti"], "cartesian_positions_angstrom": [[3.21, 2.778, -13.415], [0.806, 6.907, -13.457], [1.113, 1.075, -13.208], [-1.647, 5.81, -13.351], [0.305, 9.288, -12.684], [-0.379, 3.369, -12.638], [1.942, 4.807, -12.587], [1.671, 2.683, -10.742], [0.015, 5.551, -10.757], [1.571, 8.147, -10.648], [4.715, 2.729, -10.612], [0.012, 3.639, -10.132], [-1.499, 8.215, -10.93], [1.644, 0.871, -9.952], [-1.576, 6.425, -9.977], [3.049, 5.381, -10.349], [-0.012, 9.06, -9.877], [3.158, 3.535, -9.748], [1.497, 6.406, -9.76], [-3.124, 9.065, -7.955], [-1.576, 6.378, -7.97], [-0.005, 9.072, -7.915], [-1.557, 2.733, -7.306], [3.155, 3.599, -7.821], [1.55, 6.378, -7.83], [-1.569, 8.169, -7.282], [-0.026, 5.435, -7.298], [1.548, 2.709, -7.293], [-4.686, 8.162, -7.27], [-3.133, 5.477, -7.273], [0.016, 3.64, -7.956], [1.577, 8.185, -5.366], [-1.57, 8.17, -5.371], [3.154, 5.452, -5.37], [-0.011, 5.444, -5.374], [0.015, -0.006, -5.364], [1.564, 2.716, -5.37], [-0.001, 9.078, -4.818], [-3.14, 9.079, -4.817], [1.571, 6.354, -4.842], [-1.57, 6.356, -4.817], [3.145, 3.629, -4.841], [0.001, 3.632, -4.822], [0.0, 9.08, -2.846], [-3.145, 9.08, -2.846], [1.573, 6.356, -2.846], [-1.573, 6.356, -2.846], [3.145, 3.632, -2.846], [0.0, 3.632, -2.846], [1.573, 8.172, -2.178], [-1.573, 8.172, -2.178], [3.145, 5.448, -2.178], [0.0, 5.448, -2.178], [0.0, 0.0, -2.178], [1.573, 2.724, -2.178], [1.573, 8.172, -0.286], [-1.573, 8.172, -0.286], [3.145, 5.448, -0.286], [0.0, 5.448, -0.286], [0.0, 0.0, -0.286], [1.573, 2.724, -0.286], [0.0, 9.08, 0.286], [-3.145, 9.08, 0.286], [1.573, 6.356, 0.286], [-1.573, 6.356, 0.286], [3.145, 3.632, 0.286], [0.0, 3.632, 0.286], [0.0, 9.08, 2.252], [-3.145, 9.08, 2.252], [1.573, 6.356, 2.252], [-1.573, 6.356, 2.252], [3.145, 3.632, 2.252], [0.0, 3.632, 2.252], [1.573, 8.172, 2.919], [-1.573, 8.172, 2.919], [3.145, 5.448, 2.919], [0.0, 5.448, 2.919], [0.0, 0.0, 2.919], [1.573, 2.724, 2.919], [1.577, 8.174, 4.794], [-1.572, 8.173, 4.801], [3.144, 5.447, 4.788], [-0.001, 5.449, 4.796], [0.004, 0.003, 4.794], [1.573, 2.722, 4.796], [0.006, 9.084, 5.406], [-3.147, 9.077, 5.406], [1.574, 6.361, 5.397], [-1.576, 6.356, 5.404], [3.151, 3.631, 5.398], [-0.008, 3.627, 5.379], [3.139, 3.639, 7.332], [1.575, 6.348, 7.331], [-0.026, 3.617, 7.306], [0.013, 9.09, 7.336], [-1.561, 6.358, 7.344], [-3.14, 9.092, 7.346], [0.01, 5.431, 7.978], [1.563, 2.744, 7.983], [-1.55, 8.187, 8.005], [3.125, 5.438, 8.051], [-0.003, 10.896, 8.093], [1.569, 8.172, 8.089], [0.025, 5.33, 9.825], [1.485, 2.807, 9.831], [-1.576, 8.172, 9.849], [3.106, 5.428, 9.94], [0.045, 0.064, 10.086], [-3.069, 5.455, 10.082], [-0.071, 3.592, 10.459], [-1.414, 6.394, 10.414], [1.686, 1.029, 10.418], [1.519, 6.245, 10.655], [3.023, 3.646, 10.668], [-0.072, 9.039, 10.863], [2.867, 1.85, 11.925], [-0.107, 6.997, 11.915], [2.333, 4.942, 12.681], [0.025, 3.635, 12.688], [0.582, 9.402, 13.004], [-1.923, 7.963, 13.476], [-1.086, 5.618, 14.218], [1.158, 1.672, 14.22], [1.292, 7.025, 14.207], [3.579, 3.012, 14.242], [-3.248, 7.19, 15.723], [-1.068, 3.016, 15.373], [-0.888, 8.593, 15.717], [1.367, 4.405, 15.455], [1.467, 7.162, 16.753], [3.799, 3.137, 16.798], [-0.899, 5.866, 16.816], [1.442, 1.713, 16.821], [0.267, 9.204, 18.163], [2.578, 5.142, 18.08], [-2.091, 7.877, 18.335], [0.235, 3.772, 18.116], [0.135, 1.012, 19.277], [-2.082, 5.11, 19.097], [2.571, 2.424, 19.232], [0.308, 6.476, 19.403]]}, "structure_relaxed_in_r2scan": {"lattice_angstrom": [[4.718, 2.724, 0.0], [-4.718, 8.172, 0.0], [1.776, -1.753, 34.22]], "species": ["Ti", "Ti", "Ga", "Ga", "Ga", "Ti", "Ga", "Ti", "Ti", "Ti", "Ti", "N", "Ti", "N", "N", "Ti", "N", "N", "N", "Ga", "Ga", "Ga", "N", "Ga", "Ga", "N", "N", "N", "N", "N", "Ga", "Al", "Al", "Al", "Al", "Al", "Al", "N", "N", "N", "N", "N", "N", "Ga", "Ga", "Ga", "Ga", "Ga", "Ga", "N", "N", "N", "N", "N", "N", "Al", "Al", "Al", "Al", "Al", "Al", "N", "N", "N", "N", "N", "N", "Ga", "Ga", "Ga", "Ga", "Ga", "Ga", "N", "N", "N", "N", "N", "N", "Al", "Al", "Al", "Al", "Al", "Al", "N", "N", "N", "N", "N", "N", "Ga", "Ga", "Ga", "Ga", "Ga", "Ga", "N", "N", "N", "N", "N", "N", "Al", "Al", "Al", "Al", "Ti", "Ti", "N", "N", "N", "N", "N", "N", "Ti", "Ti", "Ti", "Ga", "Ti", "Ga", "Ti", "Ti", "Ga", "Ga", "Ti", "Ti", "Ti", "Ti", "Ti", "Ti", "Ga", "Ga", "Ga", "Ga", "Ti", "Ti", "Ti", "Ti", "Ti", "Ti"], "cartesian_positions_angstrom": [[3.149, 2.689, -13.473], [0.731, 6.838, -13.52], [1.048, 0.974, -13.232], [-1.774, 5.816, -13.313], [0.331, 9.265, -12.687], [-0.493, 3.329, -12.951], [1.812, 4.697, -12.669], [1.587, 2.723, -10.767], [0.004, 5.461, -10.77], [1.559, 8.168, -10.655], [4.716, 2.708, -10.641], [0.023, 3.648, -9.898], [-1.523, 8.206, -10.944], [1.625, 0.885, -9.959], [-1.573, 6.413, -9.972], [3.109, 5.42, -10.538], [-0.032, 9.055, -9.849], [3.141, 3.578, -9.838], [1.524, 6.374, -9.843], [-3.13, 9.076, -7.988], [-1.571, 6.372, -7.995], [-0.011, 9.072, -7.921], [-1.572, 2.724, -7.274], [3.145, 3.617, -7.901], [1.561, 6.363, -7.905], [-1.581, 8.165, -7.274], [-0.017, 5.455, -7.275], [1.568, 2.708, -7.272], [-4.699, 8.174, -7.275], [-3.134, 5.462, -7.276], [0.01, 3.638, -7.938], [1.583, 8.178, -5.384], [-1.577, 8.174, -5.384], [3.142, 5.451, -5.38], [-0.01, 5.447, -5.384], [0.006, -0.002, -5.383], [1.574, 2.716, -5.382], [0.003, 9.076, -4.808], [-3.148, 9.078, -4.798], [1.565, 6.358, -4.808], [-1.57, 6.363, -4.798], [3.148, 3.633, -4.808], [0.001, 3.628, -4.806], [0.0, 9.08, -2.846], [-3.145, 9.08, -2.846], [1.573, 6.356, -2.846], [-1.573, 6.356, -2.846], [3.145, 3.632, -2.846], [0.0, 3.632, -2.846], [1.573, 8.172, -2.178], [-1.573, 8.172, -2.178], [3.145, 5.448, -2.178], [0.0, 5.448, -2.178], [0.0, 0.0, -2.178], [1.573, 2.724, -2.178], [1.573, 8.172, -0.286], [-1.573, 8.172, -0.286], [3.145, 5.448, -0.286], [0.0, 5.448, -0.286], [0.0, 0.0, -0.286], [1.573, 2.724, -0.286], [0.0, 9.08, 0.286], [-3.145, 9.08, 0.286], [1.573, 6.356, 0.286], [-1.573, 6.356, 0.286], [3.145, 3.632, 0.286], [0.0, 3.632, 0.286], [0.0, 9.08, 2.252], [-3.145, 9.08, 2.252], [1.573, 6.356, 2.252], [-1.573, 6.356, 2.252], [3.145, 3.632, 2.252], [0.0, 3.632, 2.252], [1.573, 8.172, 2.919], [-1.573, 8.172, 2.919], [3.145, 5.448, 2.919], [0.0, 5.448, 2.919], [0.0, 0.0, 2.919], [1.573, 2.724, 2.919], [1.575, 8.178, 4.808], [-1.574, 8.171, 4.82], [3.142, 5.446, 4.802], [-0.003, 5.45, 4.813], [0.006, -0.001, 4.808], [1.572, 2.72, 4.813], [0.005, 9.083, 5.396], [-3.148, 9.076, 5.399], [1.574, 6.365, 5.379], [-1.577, 6.355, 5.399], [3.154, 3.628, 5.379], [-0.008, 3.628, 5.364], [3.152, 3.625, 7.338], [1.571, 6.365, 7.338], [-0.024, 3.617, 7.312], [0.021, 9.092, 7.361], [-1.574, 6.357, 7.372], [-3.145, 9.078, 7.372], [0.012, 5.434, 7.944], [1.567, 2.741, 7.945], [-1.544, 8.188, 7.993], [3.12, 5.433, 8.001], [-0.006, 10.892, 8.082], [1.567, 8.169, 8.082], [0.019, 5.32, 9.811], [1.472, 2.804, 9.813], [-1.562, 8.178, 9.867], [3.106, 5.425, 9.908], [0.086, 0.051, 10.135], [-3.058, 5.497, 10.134], [-0.083, 3.584, 10.379], [-1.406, 6.396, 10.376], [1.69, 1.031, 10.374], [1.524, 6.221, 10.641], [3.004, 3.656, 10.644], [-0.096, 9.026, 10.894], [2.842, 1.928, 11.876], [-0.049, 6.947, 11.872], [2.277, 4.942, 12.554], [0.005, 3.616, 12.738], [0.385, 9.299, 13.078], [-2.072, 7.876, 13.371], [-1.006, 5.678, 14.177], [1.263, 1.712, 14.186], [1.386, 7.034, 14.164], [3.631, 3.121, 14.158], [-3.288, 7.13, 15.71], [-1.056, 3.024, 15.365], [-0.974, 8.543, 15.694], [1.379, 4.404, 15.494], [1.381, 7.112, 16.747], [3.758, 3.081, 16.74], [-0.95, 5.775, 16.781], [1.38, 1.7, 16.786], [0.218, 9.165, 18.125], [2.556, 5.1, 18.04], [-2.139, 7.822, 18.326], [0.2, 3.731, 18.214], [0.077, 0.926, 19.209], [-2.171, 5.079, 19.072], [2.614, 2.398, 19.15], [0.271, 6.478, 19.33]]}}], "notes_on_the_results": {"notes": ["in cell 1 one or more of the contact's atoms have at least four N neighbours, as in their nitride, which the mixed layer's thickness can miss; the barrier is that of this reacted interface", "a negative interface energy may mean that the two crystals gain by reacting, or may come from where a free chemical potential was put in its range. The barrier is that of the arrangements found, and another search could give a different one", "the search could add or remove atoms at the chemical potentials given, as if from a reservoir, and the interface energy includes what that gained; had the two crystals been their only source, with pure elements left over or the alloy's proportions shifted, the same cells would give 0.11 J/m², or less if those elements reacted in turn"]}, "run_times": ["structure search with the learned potential PET-MAD, 3 runs (141 to 206 atoms): 727 to 901 s each on 16 vCPUs (AMD EPYC).", "r²SCAN relaxation in our DFT code (141 atoms): 447 s on 16 vCPUs (Intel Xeon).", "r²SCAN single point in our DFT code (141 atoms): 1,218 s on 16 vCPUs (Intel Xeon)."]}